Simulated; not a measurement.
{"material": "In₀.₁₂₅Al₀.₈₇₅N/Al₀.₃₇₅Ga₀.₆₂₅N on AlN(0001)", "family": "junctions of wurtzite nitrides and oxides", "design": {"substrate": "AlN", "face": "0001", "first": "In0.125Al0.875N", "second": "Al0.375Ga0.625N"}, "junction": "In₀.₁₂₅Al₀.₈₇₅N/Al₀.₃₇₅Ga₀.₆₂₅N on AlN(0001)", "substrate": "AlN", "face": "0001", "method": "VASP. Each layer is strained to the substrate's lattice and relaxed in r²SCAN+rVV10. Its band edges are HSE06's, plus the shift that spin–orbit coupling gives the valence edge in r²SCAN. A superlattice of the two, relaxed in r²SCAN, lines them up. An alloy's conduction edge is the centre of its lowest unfolded valley.", "check_against_measurements": {"summary": "Against ten measured wurtzite junctions, all with GaN or ZnO as one side, changes in the barrier for holes were worse than predicting none. That comes from ScAlN on GaN, which missed a second-hand value (Jin et al., 2020, as quoted by Lonergan et al., 2026) by 0.79 eV. Our DFT code gives the same barrier within 0.01, and the cause is unchecked. Scandium was left out of these rules after that was seen. The other nine missed by 0.07 on average, where their measured barriers average only 0.11 and none is over 0.25, so they miss the bar too. Of four barriers for electrons, two came out at about half the measured value, and one at over twice it. Larger barriers are unchecked, and the gaps weren't scored.", "properties": {"barrier for electrons": {"bar": "missed, with only four measured junctions against the six needed, which were 0.18 eV off on barriers that average 0.33", "least_change_taken_as_resolved": "0.35 eV"}, "barrier for holes": {"bar": "missed, with an error in a change of 0.25 eV, or 0.09 without one junction with scandium, where predicting no change has 0.17 and the bar is half of that", "least_change_taken_as_resolved": "0.35 eV"}}, "failed": {"barrier for holes, counting one junction with scandium, which was then left out of the family": "an error in a change of 0.25 eV, against a bar of 0.09 and 0.17 for predicting no change"}}, "limits": "The atoms are at rest and the interfaces abrupt. Each layer is taken as coherent and uniform, whether or not it could be grown so. This method's gaps are mostly too small, by up to about 0.3 eV in cubic III–V compounds, 0.5 in cubic II–VI ones and 0.9 in ZnO, so it can close a narrow gap that is really open. On this polar face the layers' polarisation gives them fields. The barriers are the steps at the interfaces, without those. An alloy's small cell can split its top valence bands without any strain, which lifts its valence edge. The small cell also mixes the valleys, so the conduction edge can lie 0.3 eV above the cell's lowest level, and is then uncertain by about 0.1. The line-up is the mean over two cuts of the alloy's cell, of which the first is shown.", "definition": "A barrier is the step in energy that a carrier meets in passing from the first layer into the second, as the mean of the superlattice's two interfaces. For electrons it is the second layer's conduction edge less the first's, and for holes the first layer's valence edge less the second's.", "barriers_eV": {"HSE06": {"electrons": -0.147, "holes": -0.181}, "HSE06 with spin–orbit coupling": {"electrons": -0.147, "holes": -0.182}}, "alignment_as_calculated": "of type I, with both carriers in the second layer, though its smaller barrier is near enough to zero for the method's error to change the type", "fields_along_0001_in_the_superlattices_layers_MV_per_cm": [2.3, -0.8], "first_layer": {"material": "In0.125Al0.875N", "cell": "one special quasirandom structure of 32 atoms", "unstrained_a_by_Vegards_law_A": 3.157, "mean_strain_in_plane_percent": -1.74, "strain_along_growth_axis_percent": 1.14, "mean_tensile_stress_in_plane_GPa": -8.2, "mean_bond_lengths_A": {"Al–N": 1.885, "In–N": 2.076}, "band_gap_eV": {"HSE06": 4.462, "HSE06 with spin–orbit coupling": 4.462}, "HSE06_valleys_above_conduction_edge_eV": {"Γ": [0.0], "U": [1.21, 1.26, 1.21], "K": [1.4], "M": [2.06, 2.16, 2.06]}, "r2SCAN_splitting_of_top_two_valence_bands_by_strain_and_the_cells_low_symmetry_eV": 0.077, "structure_before_relaxing": {"cell_A": [[6.204, 0.0, 0.0], [-3.102, 5.373, 0.0], [0.0, 0.0, 10.233]], "symbols": ["In", "N", "Al", "N", "Al", "N", "Al", "N", "Al", "N", "In", "N", "Al", "N", "Al", "N", "Al", "N", "Al", "N", "Al", "N", "Al", "N", "Al", "N", "Al", "N", "Al", "N", "Al", "N"], "positions_A": [[-0.0, 1.791, 1.279], [-0.0, 1.791, 3.198], [1.551, 0.895, 3.838], [1.551, 0.895, 0.64], [-0.0, 1.791, 6.396], [-0.0, 1.791, 8.315], [1.551, 0.895, 8.954], [1.551, 0.895, 5.756], [-1.551, 4.477, 1.279], [-1.551, 4.477, 3.198], [-0.0, 3.582, 3.838], [-0.0, 3.582, 0.64], [-1.551, 4.477, 6.396], [-1.551, 4.477, 8.315], [-0.0, 3.582, 8.954], [-0.0, 3.582, 5.756], [3.102, 1.791, 1.279], [3.102, 1.791, 3.198], [4.653, 0.895, 3.838], [4.653, 0.895, 0.64], [3.102, 1.791, 6.396], [3.102, 1.791, 8.315], [4.653, 0.895, 8.954], [4.653, 0.895, 5.756], [1.551, 4.477, 1.279], [1.551, 4.477, 3.198], [3.102, 3.582, 3.838], [3.102, 3.582, 0.64], [1.551, 4.477, 6.396], [1.551, 4.477, 8.315], [3.102, 3.582, 8.954], [3.102, 3.582, 5.756]]}, "structure_after_relaxing": {"cell_A": [[6.204, 0.0, 0.0], [-3.102, 5.373, 0.0], [0.0, 0.0, 10.241]], "symbols": ["In", "N", "Al", "N", "Al", "N", "Al", "N", "Al", "N", "In", "N", "Al", "N", "Al", "N", "Al", "N", "Al", "N", "Al", "N", "Al", "N", "Al", "N", "Al", "N", "Al", "N", "Al", "N"], "positions_A": [[-0.0, 1.782, 1.286], [-0.0, 1.664, 3.379], [1.564, 0.88, 3.88], [1.681, 0.839, 0.543], [0.0, 1.753, 6.446], [-0.0, 1.773, 8.353], [1.572, 0.89, 8.92], [1.561, 0.873, 5.794], [-1.556, 4.494, 1.21], [-1.668, 4.561, 3.104], [0.0, 3.639, 3.927], [0.0, 3.721, 0.556], [-1.578, 4.474, 6.457], [-1.576, 4.475, 8.335], [0.0, 3.596, 8.904], [0.0, 3.576, 6.029], [3.102, 1.781, 1.258], [3.102, 1.789, 3.208], [4.64, 0.88, 3.88], [4.523, 0.839, 0.543], [3.102, 1.793, 6.39], [3.102, 1.802, 8.282], [4.632, 0.89, 8.92], [4.643, 0.873, 5.794], [1.556, 4.494, 1.21], [1.668, 4.561, 3.104], [3.102, 3.6, 3.799], [3.102, 3.569, 0.624], [1.578, 4.474, 6.457], [1.576, 4.475, 8.335], [3.102, 3.57, 8.959], [3.102, 3.583, 5.736]]}}, "second_layer": {"material": "Al0.375Ga0.625N", "cell": "one special quasirandom structure of 32 atoms", "unstrained_a_by_Vegards_law_A": 3.152, "mean_strain_in_plane_percent": -1.59, "strain_along_growth_axis_percent": 0.94, "mean_tensile_stress_in_plane_GPa": -7.6, "mean_bond_lengths_A": {"Al–N": 1.88, "Ga–N": 1.929}, "band_gap_eV": {"HSE06": 4.134, "HSE06 with spin–orbit coupling": 4.133}, "HSE06_valleys_above_conduction_edge_eV": {"Γ": [0.0], "U": [1.5, 1.5, 1.51], "K": [1.95], "M": [2.58, 2.58, 2.59]}, "r2SCAN_splitting_of_top_two_valence_bands_by_strain_and_the_cells_low_symmetry_eV": 0.017, "structure_before_relaxing": {"cell_A": [[6.204, 0.0, 0.0], [-3.102, 5.373, 0.0], [0.0, 0.0, 10.302]], "symbols": ["Al", "N", "Ga", "N", "Ga", "N", "Al", "N", "Ga", "N", "Al", "N", "Ga", "N", "Ga", "N", "Ga", "N", "Ga", "N", "Ga", "N", "Al", "N", "Ga", "N", "Ga", "N", "Al", "N", "Al", "N"], "positions_A": [[-0.0, 1.791, 1.288], [-0.0, 1.791, 3.219], [1.551, 0.895, 3.863], [1.551, 0.895, 0.644], [-0.0, 1.791, 6.439], [-0.0, 1.791, 8.371], [1.551, 0.895, 9.015], [1.551, 0.895, 5.795], [-1.551, 4.477, 1.288], [-1.551, 4.477, 3.219], [-0.0, 3.582, 3.863], [-0.0, 3.582, 0.644], [-1.551, 4.477, 6.439], [-1.551, 4.477, 8.371], [-0.0, 3.582, 9.015], [-0.0, 3.582, 5.795], [3.102, 1.791, 1.288], [3.102, 1.791, 3.219], [4.653, 0.895, 3.863], [4.653, 0.895, 0.644], [3.102, 1.791, 6.439], [3.102, 1.791, 8.371], [4.653, 0.895, 9.015], [4.653, 0.895, 5.795], [1.551, 4.477, 1.288], [1.551, 4.477, 3.219], [3.102, 3.582, 3.863], [3.102, 3.582, 0.644], [1.551, 4.477, 6.439], [1.551, 4.477, 8.371], [3.102, 3.582, 9.015], [3.102, 3.582, 5.795]]}, "structure_after_relaxing": {"cell_A": [[6.204, 0.0, 0.0], [-3.102, 5.373, 0.0], [0.0, 0.0, 10.3]], "symbols": ["Al", "N", "Ga", "N", "Ga", "N", "Al", "N", "Ga", "N", "Al", "N", "Ga", "N", "Ga", "N", "Ga", "N", "Ga", "N", "Ga", "N", "Al", "N", "Ga", "N", "Ga", "N", "Al", "N", "Al", "N"], "positions_A": [[-0.002, 1.787, 1.276], [-0.003, 1.83, 3.174], [1.545, 0.9, 3.856], [1.513, 0.913, 0.612], [-0.001, 1.796, 6.455], [0.001, 1.753, 8.398], [1.548, 0.896, 9.023], [1.553, 0.899, 5.792], [-1.556, 4.478, 1.284], [-1.52, 4.456, 3.233], [0.002, 3.575, 3.859], [0.002, 3.544, 0.656], [-1.544, 4.475, 6.453], [-1.58, 4.498, 8.402], [0.006, 3.583, 9.019], [0.035, 3.598, 5.761], [3.104, 1.792, 1.258], [3.105, 1.794, 3.199], [4.658, 0.897, 3.867], [4.69, 0.911, 0.602], [3.104, 1.788, 6.479], [3.101, 1.787, 8.437], [4.657, 0.889, 9.01], [4.652, 0.859, 5.815], [1.554, 4.48, 1.285], [1.519, 4.459, 3.228], [3.099, 3.582, 3.881], [3.099, 3.588, 0.578], [1.545, 4.476, 6.447], [1.58, 4.498, 8.344], [3.096, 3.587, 8.996], [3.069, 3.597, 5.827]]}}, "superlattice_before_relaxing": {"cell_A": [[6.204, 0.0, 0.0], [-3.102, 5.373, 0.0], [0.0, 0.0, 30.813]], "symbols": ["In", "N", "Al", "N", "Al", "N", "Al", "N", "Al", "N", "In", "N", "Al", "N", "Al", "N", "Al", "N", "Al", "N", "Al", "N", "Al", "N", "Al", "N", "Al", "N", "Al", "N", "Al", "N", "In", "N", "Al", "N", "Al", "N", "In", "N", "Al", "N", "Al", "N", "Al", "N", "Al", "N", "Al", "N", "Ga", "N", "Ga", "N", "Al", "N", "Ga", "N", "Al", "N", "Ga", "N", "Ga", "N", "Ga", "N", "Ga", "N", "Ga", "N", "Al", "N", "Ga", "N", "Ga", "N", "Al", "N", "Al", "N", "Al", "N", "Ga", "N", "Ga", "N", "Al", "N", "Ga", "N", "Ga", "N", "Ga", "N", "Ga", "N"], "positions_A": [[0.0, 1.782, 1.286], [0.0, 1.664, 3.379], [1.564, 0.88, 3.88], [1.681, 0.839, 0.543], [-0.0, 1.753, 6.446], [-0.0, 1.773, 8.353], [1.572, 0.89, 8.92], [1.561, 0.873, 5.794], [-1.556, 4.494, 1.21], [-1.668, 4.561, 3.104], [-0.0, 3.639, 3.927], [-0.0, 3.721, 0.556], [-1.578, 4.474, 6.457], [-1.576, 4.475, 8.335], [0.0, 3.596, 8.904], [0.0, 3.576, 6.029], [3.102, 1.781, 1.258], [3.102, 1.789, 3.208], [4.64, 0.88, 3.88], [4.523, 0.839, 0.543], [3.102, 1.793, 6.39], [3.102, 1.802, 8.282], [4.632, 0.89, 8.92], [4.643, 0.873, 5.794], [1.556, 4.494, 1.21], [1.668, 4.561, 3.104], [3.102, 3.6, 3.799], [3.102, 3.569, 0.624], [1.578, 4.474, 6.457], [1.576, 4.475, 8.335], [3.102, 3.57, 8.959], [3.102, 3.583, 5.736], [0.0, 1.782, 11.527], [0.0, 1.664, 13.62], [1.564, 0.88, 14.121], [1.681, 0.839, 10.785], [-1.556, 4.494, 11.451], [-1.668, 4.561, 13.345], [-0.0, 3.639, 14.168], [-0.0, 3.721, 10.798], [3.102, 1.781, 11.499], [3.102, 1.789, 13.449], [4.64, 0.88, 14.121], [4.523, 0.839, 10.785], [1.556, 4.494, 11.451], [1.668, 4.561, 13.345], [3.102, 3.6, 14.04], [3.102, 3.569, 10.865], [-0.002, 1.787, 16.638], [-0.003, 1.83, 18.536], [1.545, 0.9, 19.217], [1.513, 0.913, 15.974], [-0.001, 1.796, 21.817], [0.001, 1.753, 23.76], [1.548, 0.896, 24.385], [1.553, 0.899, 21.154], [-1.556, 4.478, 16.646], [-1.52, 4.456, 18.595], [0.002, 3.575, 19.221], [0.002, 3.544, 16.018], [-1.544, 4.475, 21.815], [-1.58, 4.498, 23.764], [0.006, 3.583, 24.381], [0.035, 3.598, 21.123], [3.104, 1.792, 16.62], [3.105, 1.794, 18.561], [4.658, 0.897, 19.229], [4.69, 0.911, 15.964], [3.104, 1.788, 21.841], [3.101, 1.787, 23.799], [4.657, 0.889, 24.372], [4.652, 0.859, 21.177], [1.554, 4.48, 16.647], [1.519, 4.459, 18.59], [3.099, 3.582, 19.243], [3.099, 3.588, 15.94], [1.545, 4.476, 21.809], [1.58, 4.498, 23.706], [3.096, 3.587, 24.358], [3.069, 3.597, 21.189], [-0.002, 1.787, 26.938], [-0.003, 1.83, 28.836], [1.545, 0.9, 29.518], [1.513, 0.913, 26.275], [-1.556, 4.478, 26.946], [-1.52, 4.456, 28.896], [0.002, 3.575, 29.521], [0.002, 3.544, 26.318], [3.104, 1.792, 26.92], [3.105, 1.794, 28.861], [4.658, 0.897, 29.53], [4.69, 0.911, 26.264], [1.554, 4.48, 26.948], [1.519, 4.459, 28.89], [3.099, 3.582, 29.544], [3.099, 3.588, 26.241]]}, "superlattice_after_relaxing": {"cell_A": [[6.204, 0.0, 0.0], [-3.102, 5.373, 0.0], [0.0, 0.0, 30.813]], "symbols": ["In", "N", "Al", "N", "Al", "N", "Al", "N", "Al", "N", "In", "N", "Al", "N", "Al", "N", "Al", "N", "Al", "N", "Al", "N", "Al", "N", "Al", "N", "Al", "N", "Al", "N", "Al", "N", "In", "N", "Al", "N", "Al", "N", "In", "N", "Al", "N", "Al", "N", "Al", "N", "Al", "N", "Al", "N", "Ga", "N", "Ga", "N", "Al", "N", "Ga", "N", "Al", "N", "Ga", "N", "Ga", "N", "Ga", "N", "Ga", "N", "Ga", "N", "Al", "N", "Ga", "N", "Ga", "N", "Al", "N", "Al", "N", "Al", "N", "Ga", "N", "Ga", "N", "Al", "N", "Ga", "N", "Ga", "N", "Ga", "N", "Ga", "N"], "positions_A": [[-0.0, 1.801, 1.316], [-0.001, 1.675, 3.4], [1.563, 0.888, 3.892], [1.676, 0.85, 0.592], [-0.001, 1.756, 6.445], [-0.001, 1.775, 8.341], [1.573, 0.892, 8.904], [1.561, 0.877, 5.795], [-1.553, 4.502, 1.236], [-1.667, 4.569, 3.121], [-0.001, 3.65, 3.947], [-0.001, 3.732, 0.56], [-1.58, 4.478, 6.456], [-1.579, 4.478, 8.323], [-0.001, 3.599, 8.887], [-0.001, 3.58, 6.037], [3.101, 1.793, 1.286], [3.101, 1.797, 3.224], [4.638, 0.888, 3.892], [4.526, 0.85, 0.594], [3.101, 1.798, 6.387], [3.101, 1.806, 8.269], [4.63, 0.893, 8.904], [4.641, 0.877, 5.795], [1.55, 4.502, 1.236], [1.665, 4.568, 3.121], [3.101, 3.608, 3.81], [3.101, 3.583, 0.677], [1.578, 4.478, 6.456], [1.577, 4.478, 8.323], [3.101, 3.572, 8.946], [3.101, 3.588, 5.735], [-0.0, 1.784, 11.487], [0.0, 1.663, 13.568], [1.561, 0.881, 14.076], [1.683, 0.84, 10.759], [-1.555, 4.496, 11.424], [-1.668, 4.561, 13.308], [-0.0, 3.635, 14.124], [-0.001, 3.725, 10.771], [3.101, 1.782, 11.473], [3.102, 1.786, 13.411], [4.643, 0.881, 14.074], [4.52, 0.84, 10.759], [1.554, 4.496, 11.424], [1.667, 4.561, 13.308], [3.102, 3.599, 13.99], [3.101, 3.57, 10.842], [-0.0, 1.746, 16.667], [-0.001, 1.797, 18.565], [1.55, 0.888, 19.246], [1.527, 0.887, 15.98], [0.001, 1.789, 21.823], [0.001, 1.752, 23.761], [1.546, 0.894, 24.381], [1.558, 0.891, 21.176], [-1.578, 4.47, 16.702], [-1.531, 4.444, 18.64], [0.005, 3.556, 19.221], [0.0, 3.533, 16.21], [-1.536, 4.465, 21.822], [-1.576, 4.496, 23.767], [0.007, 3.579, 24.38], [0.038, 3.588, 21.128], [3.104, 1.785, 16.628], [3.106, 1.784, 18.574], [4.657, 0.885, 19.255], [4.678, 0.888, 15.976], [3.106, 1.778, 21.86], [3.102, 1.783, 23.809], [4.659, 0.887, 24.369], [4.651, 0.851, 21.196], [1.579, 4.472, 16.697], [1.534, 4.447, 18.63], [3.101, 3.563, 19.284], [3.103, 3.578, 15.906], [1.543, 4.467, 21.817], [1.578, 4.496, 23.708], [3.096, 3.587, 24.346], [3.071, 3.586, 21.219], [-0.002, 1.792, 26.931], [-0.002, 1.841, 28.836], [1.563, 0.905, 29.48], [1.509, 0.918, 26.264], [-1.56, 4.481, 26.921], [-1.529, 4.463, 28.86], [-0.002, 3.604, 29.487], [0.002, 3.547, 26.313], [3.103, 1.801, 26.887], [3.102, 1.813, 28.814], [4.639, 0.905, 29.484], [4.694, 0.915, 26.257], [1.558, 4.483, 26.929], [1.527, 4.464, 28.865], [3.102, 3.586, 29.525], [3.098, 3.595, 26.219]]}, "run_times": ["r²SCAN+rVV10 relaxation of a strained layer in VASP, 2 runs (32 atoms): 836 to 1,829 s each on 16 vCPUs (AMD EPYC).", "r²SCAN and HSE06 levels of a strained layer in VASP, 2 runs (32 atoms): 829 to 1,508 s each on 16 vCPUs (AMD EPYC).", "r²SCAN levels of a strained layer, without and with spin–orbit coupling, in VASP, 2 runs (32 atoms): 513 to 516 s each on 16 vCPUs (AMD EPYC).", "r²SCAN relaxation of the superlattice in VASP, 3 runs (96 atoms): 1,742 to 5,273 s each on 60 vCPUs (AMD EPYC, Intel Xeon)."]}